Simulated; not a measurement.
{"formula": "ZnCoFe4O8", "space_group": "F-43m", "property": "infrared spectrum", "method": {"name": "r²SCAN+U (U = 2.3 eV on Co and 2.5 eV on Fe), from the harmonic vibrations at Γ and the Born charges, with those charges from Berry phases, and with the electronic permittivity in HSE06", "program": "dft", "known_error": "In our tests of r²SCAN on 200 measured infrared and Raman lines of 41 crystals, half of the frequencies were within 1.6% and nine in ten within 7%, soft ones worst, but no intensity was compared with a measurement; none of those tests was on a magnet."}, "notes": ["In our tests HSE06's electronic permittivity was 5% below the measured one in MnO, and 7 to 25% below PBEsol+U's in four oxides.", "By symmetry, the optical modes are 3A1 + 3E, seen in Raman spectra alone; 7T2, seen in both Raman and infrared spectra; and 3T1, seen in neither.", "The lines are at their harmonic, transverse frequencies. Stability away from Γ wasn't calculated. Intensities are areas, averaged over directions and for a mole of the formula as it's written. A relative one has the largest as 100, and is null where symmetry forbids the line. Only the main shares of the kinetic energy are given.", "The remaining notes are on the crystal's structure and ground state.", "In our tests on oxides, the gap in r²SCAN with a U missed measured ones by 0.5 eV on average, and was about as often too wide as too narrow.", "r²SCAN+U can choose the wrong magnetic order, or give one to a crystal that really has none."], "caution": "The crystal's structure or ground state is in some doubt; see the notes after the results.", "structure": {"cell": {"a": 8.453}, "sites": [["Zn", "4a", 0, 0, 0], ["Co", "4c", 0.25, 0.25, 0.25], ["Fe", "16e", 0.6248, 0.6248, 0.6248], ["O", "16e", 0.3848, 0.3848, 0.3848], ["O", "16e", 0.8652, 0.8652, 0.8652]], "relaxed_in": "r²SCAN+U (U = 2.3 eV on Co and 2.5 eV on Fe)", "starting_structure": "a calculated one from the Materials Project"}, "values": {"infrared_active_lines": 7, "strongest_line_cm-1": 319, "its_intensity_km_per_mol": 6955, "total_intensity_km_per_mol": 11127, "highest_polar_longitudinal_frequency_cm-1": 643, "lines": [{"frequency_cm-1": 126, "symmetry": "T1", "relative_intensity": null, "raman_active": false, "kinetic_energy": "Fe 92%"}, {"frequency_cm-1": 173, "symmetry": "T2", "relative_intensity": 0, "raman_active": true, "kinetic_energy": "Zn 67%, Fe 25%"}, {"frequency_cm-1": 189, "symmetry": "T2", "relative_intensity": 0, "raman_active": true, "kinetic_energy": "Co 70%"}, {"frequency_cm-1": 219, "symmetry": "E", "relative_intensity": null, "raman_active": true, "kinetic_energy": "Fe 99%"}, {"frequency_cm-1": 319, "symmetry": "T2", "relative_intensity": 100, "raman_active": true, "kinetic_energy": "Fe 45%, O 42%"}, {"frequency_cm-1": 333, "symmetry": "T1", "relative_intensity": null, "raman_active": false, "kinetic_energy": "O 100%"}, {"frequency_cm-1": 354, "symmetry": "E", "relative_intensity": null, "raman_active": true, "kinetic_energy": "O 100%"}, {"frequency_cm-1": 358, "symmetry": "T2", "relative_intensity": 34, "raman_active": true, "kinetic_energy": "Fe 55%, O 37%"}, {"frequency_cm-1": 370, "symmetry": "T1", "relative_intensity": null, "raman_active": false, "kinetic_energy": "O 92%"}, {"frequency_cm-1": 423, "symmetry": "A1", "relative_intensity": null, "raman_active": true, "kinetic_energy": "Fe 96%"}, {"frequency_cm-1": 460, "symmetry": "T2", "relative_intensity": 0, "raman_active": true, "kinetic_energy": "O 94%"}, {"frequency_cm-1": 481, "symmetry": "E", "relative_intensity": null, "raman_active": true, "kinetic_energy": "O 99%"}, {"frequency_cm-1": 527, "symmetry": "T2", "relative_intensity": 26, "raman_active": true, "kinetic_energy": "O 85%"}, {"frequency_cm-1": 573, "symmetry": "T2", "relative_intensity": 0, "raman_active": true, "kinetic_energy": "O 99%"}, {"frequency_cm-1": 638, "symmetry": "A1", "relative_intensity": null, "raman_active": true, "kinetic_energy": "O 96%"}, {"frequency_cm-1": 663, "symmetry": "A1", "relative_intensity": null, "raman_active": true, "kinetic_energy": "O 100%"}]}, "ground_state": {"method": "r²SCAN+U", "program": "dft", "energy_above_hull_meV_per_atom": 6, "magnetic_order": "ferrimagnetic"}, "notes_on_the_results": {"notes": ["The Born charges, as means over directions and each element's atoms, are 2.38 for Zn, 2.40 for Co, 3.46 for Fe and −2.33 for O. A line's dipole needn't follow from the mean Born charges, since their principal values run from 2.80 to 4.76 for Fe. A flat surface's strongest phonon polariton, at which the permittivity is −1, lies at 614 cm⁻¹, and most of its motion is that of lines of higher frequency than the one at 319 cm⁻¹.", "The remaining notes are on the crystal's structure and ground state.", "Learned potentials relaxed some other structures of this formula and put them higher, and DFT didn't calculate them, so one may still be lower."]}, "run_times": {"this_property": ["r²SCAN+U finite-difference Γ-point phonons with their ground state (14 atoms, 5×5×5 k-mesh, spin-polarised): 1.7 min on 16 vCPUs (Intel Xeon).", "r²SCAN+U single point with Berry-phase polarisation, 9 runs (14 atoms, 5×5×5 k-mesh, spin-polarised): 24 to 59 s each on 4 vCPUs (Intel Xeon), summing to 5.5 min.", "HSE06 single point (14 atoms, 3×3×3 k-mesh, spin-polarised): 32 s on 16 vCPUs (Intel Xeon).", "HSE06 DFPT permittivity and Born charges with their ground state (14 atoms, 3×3×3 k-mesh, further k-points of its own for the field's response, spin-polarised): 1.9 min on 16 vCPUs (AMD EPYC).", "Together these used 89 vCPU-minutes."]}}